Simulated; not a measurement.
{"formula": "Hf2ZrAlN", "space_group": "Cmcm", "property": "Bader charges", "method": {"name": "r²SCAN, with Bader's analysis of the density", "program": "our DFT code", "known_error": "In our tests on over 100 crystals, our DFT code's and VASP's mean charges of an element differed by 0.01 e in the median, and by about 0.3 e at most, in perchlorates, where our DFT code's match a calculation with all the electrons."}, "notes": ["A Bader charge is not an oxidation state: in a salt it's usually smaller, and in an alloy it also counts how the atoms share the space.", "Our own script averages the atoms' charges, and gives any maximum of the density on a bond between two like atoms of a non-metal or metalloid to those atoms.", "Electrons between the atoms, as in an electride, count as an atom's unless the density has a maximum there.", "The values leave out spin–orbit coupling."], "values": {"mean_charges_e": {"Hf": 1.16, "Zr": 1.12, "Al": -1.44, "N": -1.98}, "mean_basin_volumes_Å3": {"Hf": 16.4, "Zr": 16.3, "Al": 23.3, "N": 12.1}}, "structure": {"cell": {"a": 3.324, "b": 11.343, "c": 8.96}, "sites": [["Hf", "8f", 0, 0.3716, 0.0405], ["Zr", "4c", 0, 0.0437, 0.25], ["Al", "4c", 0, 0.7491, 0.25], ["N", "4a", 0, 0, 0]], "relaxed_in": "r²SCAN", "starting_structure": "a calculated one, made by putting other elements into a structure from the Materials Project or the Crystallography Open Database and relaxing it with the learned potential PET-OMat"}, "ground_state": {"method": "r²SCAN", "program": "our DFT code", "energy_above_hull_meV_per_atom": 1, "magnetic_order": "none"}, "run_times": {"this_property": ["Our DFT code, r²SCAN single point with Bader charges (10 atoms, 576 k-points): 31 s on 4 vCPUs (AMD EPYC)."]}}